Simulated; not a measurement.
{"formula": "Pd5Pt5Al2", "space_group": "C2/m", "property": "optical response and colour of a metal", "method": {"name": "r²SCAN", "program": "dft", "known_error": "In our tests on 21 metals, its reflectance near 633 nm missed the measured one by 4 percentage points in the median, but by 19 to 28 in copper, TiN and AuAl₂, and in an earlier test by 38 in VN."}, "notes": ["The spectrum is that of independent particles, without local fields or spin–orbit coupling. The free electrons' damping isn't calculated, but taken as 0.1 eV. The transitions between bands are smeared by 0.1 eV, and their lifetimes, which would smooth peaks and dips, are left out.", "A reflectance is a flat surface's at normal incidence, and the colour is that of its mirror reflection in daylight. They and ε are means over polarisations. The film is free-standing and has that mean ε, and the sunlight is AM1.5G. The sphere is far smaller than the wavelength, and a value for a range is a mean over photon energy.", "The lowest plasmon is taken as the first energy at which ε₁ rises through zero with an ε₂ under 2, or under 5 if that zero is sharp."], "structure": {"cell": {"a": 11.896, "b": 3.914, "c": 8.596, "beta": 117.62}, "sites": [["Pd", "2a", 0, 0, 0], ["Pd", "4i", 0.0816, 0, 0.7467], ["Pd", "4i", 0.2521, 0, 0.2624], ["Pt", "2d", 0, 0.5, 0.5], ["Pt", "4i", 0.3348, 0, 0.0005], ["Pt", "4i", 0.4003, 0, 0.7245], ["Al", "4i", 0.1566, 0, 0.4997]], "relaxed_in": "r²SCAN", "starting_structure": "a calculated one from the Alexandria database"}, "values": {"unscreened_plasma_energy_of_free_electrons_eV": 4.46, "least_unscreened_plasma_energy_over_polarisations_eV": 2.98, "polarisation_of_plasmon_and_onset": "in the direction in which the crystal conducts best", "lowest_plasmon_eV": null, "interband_onset_eV": null, "reflectance_percent": {"450 nm": 60, "550 nm": 64, "633 nm": 69, "650 nm": 69}, "permittivity_at_633_nm": {"ε1": -13, "ε2": 20}, "interband_ε2": {"0.5 eV": 115, "0.75 eV": 80, "1 eV": 56, "1.25 eV": 39, "1.5 eV": 31, "2 eV": 19, "3 eV": 12, "5 eV": 5.1}, "plasmonic_quality_−ε1/ε2_at_633_nm": 0.65, "colour_CIELAB": {"L*": 84, "a*": 1, "b*": 5, "C*": 5}, "sunlight_absorbed_by_an_opaque_piece_percent": 30, "daylight_through_a_10_nm_film_percent": 23, "width_of_hyperbolic_range_eV": 0.0, "absorption_of_a_small_sphere_in_water_um2_per_um3": {"400 to 700 nm": 16, "700 to 1350 nm": 3.2}, "mean_interband_ε2_from_800_to_2500_nm": 60}, "ground_state": {"method": "r²SCAN", "program": "dft", "energy_above_hull_meV_per_atom": 27, "magnetic_order": "none"}, "notes_on_the_results": {"notes": ["The free electrons' plasma energy is 4.46 eV (5.1 at 3° from a, 5.0 along b and 3.0 nearly perpendicular to the ab plane). The plasmon is given for light polarised in the direction in which the crystal conducts best. That polarisation's ε₁ first rises through zero at 5.54 eV, but with an ε₂ of 4.5 that is too damped to count as a plasmon. With such a loss a zero counts only if its width is under a fifth of its energy, and this one's width is 3.47 eV. That polarisation has no plasmon up to 24 eV.", "For light polarised in the direction in which the crystal conducts best, the ε₂ of the transitions between bands is already over 1 at 0.3 eV, the lowest energy that is looked at, so no onset is given.", "At 633 nm, depending on the polarisation, the reflectance runs from 67 to 72%, a contrast of 5 points.", "The absorption of a small sphere of it in water has no strong, clear peak between 0.5 and 5 eV, but rises to 88 μm² per μm³ by 5 eV. The sphere's plasmon needs ε₁ near −3.5 and a small ε₂.", "From 6.65 eV to 7.35 eV, ε₁ is negative for one polarisation and positive for another, and that is the widest of several such stretches. But to count as hyperbolic it has to be larger in size than ε₂ in both, and no such range is 0.05 eV wide. Within that stretch it comes nearest at 6.80 eV, where ε is −0.11 + 4.6i nearly perpendicular to the ab plane and 0.56 + 4.9i at 8° from a."]}, "run_times": {"this_property": ["r²SCAN single point with independent-particle optics (12 atoms, 400 k-points, 200 bands, k·p interpolation between the k-points): 96 s on 16 vCPUs (AMD EPYC)."]}}